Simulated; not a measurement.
{"formula": "CsSbF6", "space_group": "R-3", "property": "Mössbauer parameters", "of": {"nucleus": "121Sb"}, "method": {"name": "r²SCAN", "program": "dft", "known_error": "In our tests its isomer shifts missed 16 measured ones by 0.5 mm/s on average, and its quadrupole couplings missed 83 measured ones of various elements, three of them Sb's, by 10% in the median."}, "notes": ["The parameters are for atoms at rest. Velocities are for the γ ray of 37.13 keV. The coupling is eQVzz, for the ground level's tabulated quadrupole moment Q of −543 mb (Stone, IAEA, INDC(NDS)-0833, 2021).", "The isomer shift is against InSb, from the density at the nucleus by a straight line that is fitted to the measured shifts of 16 sites. In our tests that line put InSb itself at +0.47 mm/s, and not at zero. How well it ranks similar crystals hasn't been tested.", "Spin–orbit coupling is left out, which can move the gradients at and beside Sb. In our tests it moved some heavy elements' by next to nothing, and Bi's in Bi₂Se₃ by over half.", "The remaining notes are on the crystal's structure and ground state.", "The gap of a halide in r²SCAN is typically 25 to 35% too narrow, by our tests."], "structure": {"cell": {"a": 7.867, "c": 8.088}, "sites": [["Cs", "3a", 0, 0, 0], ["Sb", "3b", 0, 0, 0.5], ["F", "18f", 0.051, 0.2156, 0.6376]], "relaxed_in": "r²SCAN", "starting_structure": "a measured one from the Crystallography Open Database"}, "values": {"sites": {"Sb": {"isomer_shift_mm_per_s": 9.97, "quadrupole_coupling_mm_per_s": 0.58, "Vzz_1e21_V_per_m2": -1.33, "asymmetry": 0, "Vzz_axis": "along c"}}}, "ground_state": {"method": "r²SCAN", "program": "dft", "energy_above_hull_meV_per_atom": 0, "magnetic_order": "none"}, "notes_on_the_results": {"notes": ["By Löwdin's projections, Sb's valence shell holds 0.87 s and 1.47 p electrons, of which the p orbital along the axis of Vzz holds 0.50 electrons, and the two across it 0.49 each on average. These counts move charge from anions to cations, so they compare only between sites with like neighbours, and to about 0.03 electron. In our tests an imbalance of under 0.2 electron followed the gradient poorly. In a few test crystals an s electron was worth about −19 mm/s of shift, and a p electron +1."]}, "run_times": {"this_property": ["r²SCAN single point with electric field gradients (8 atoms, 275 k-points): 6 s on 4 vCPUs (AMD EPYC).", "r²SCAN single point (8 atoms, 275 k-points): 10 s on 4 vCPUs (AMD EPYC).", "Together these used 64 vCPU-seconds."]}}